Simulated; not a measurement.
{"formula": "SrCaS2", "space_group": "R-3m", "property": "band gap under pressure", "method": {"name": "r²SCAN+rVV10, from cells of slightly less and more volume with the shape and atoms relaxed, at 0 K", "program": "dft", "known_error": "In our tests of r²SCAN on nine mostly stiff crystals without moments, the gap's dE/d ln V was on average 1.0 eV from the measured one and its dE/dP 7 meV per GPa, though a soft crystal's error per GPa can be many times that."}, "notes": ["The remaining notes are on the crystal's structure and ground state.", "The gap in r²SCAN+rVV10 is typically 20 to 30% too narrow, by our tests."], "values": {"gap_slope_with_pressure_meV_per_GPa": -37.8, "gap_slope_with_log_volume_eV": 2.21, "least_direct_gap_slope_with_log_volume_eV": 1.82, "hydrostatic_bulk_modulus_GPa": 58.4}, "structure": {"cell": {"a": 4.133, "c": 20.271}, "sites": [["Sr", "3a", 0, 0, 0], ["Ca", "3b", 0, 0, 0.5], ["S", "6c", 0, 0, 0.2455]], "relaxed_in": "r²SCAN+rVV10", "starting_structure": "a calculated one from the Alexandria database"}, "ground_state": {"method": "r²SCAN+rVV10", "program": "dft", "energy_above_hull_meV_per_atom": 13, "band_gap_eV": 2.76, "magnetic_order": "none"}, "notes_on_the_results": {"notes": ["With 2% less and more volume (steps of 0.02 in ln V), and the shape and atoms relaxed, the pressure changes by +1.22 and −1.12 GPa, which is a bulk modulus of 58.4 GPa. Each 1% of volume changes a by 0.34% and c by 0.32%.", "The r²SCAN+rVV10 gap changes by −46 meV when squeezed and by +43 meV when stretched, so dE/d ln V is 2.21 eV and dE/dP is −37.8 meV per GPa.", "The least direct gap changes by −38 meV when squeezed and by +35 meV when stretched, so its dE/d ln V is 1.82 eV and its dE/dP is −31.1 meV per GPa."]}, "run_times": {"this_property": ["r²SCAN+rVV10 relaxation in a fixed cell, 5 runs (4 atoms, 392 k-points): from 8 s (1 step) to 12 s (2 steps) on 4 vCPUs (AMD EPYC), summing to 51 s.", "r²SCAN+rVV10 single point with band energies, 3 runs (4 atoms, 108 k-points, bands at 39 k-points): 6 to 8 s each on 4 vCPUs (AMD EPYC), summing to 21 s.", "Together these used 4.8 vCPU-minutes."]}}